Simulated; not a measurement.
{"formula": "C8H12CdN10O2", "space_group": "Cc", "property": "band gap under pressure", "method": {"name": "r²SCAN+rVV10, from cells of slightly less and more volume with the shape and atoms relaxed, at 0 K", "program": "dft", "known_error": "In our tests of r²SCAN on nine mostly stiff crystals without moments, the gap's dE/d ln V was on average 1.0 eV from the measured one and its dE/dP 7 meV per GPa, though a soft crystal's error per GPa can be many times that."}, "notes": ["The remaining notes are on the crystal's structure and ground state.", "The gap in r²SCAN+rVV10 is typically 20 to 30% too narrow, by our tests."], "caution": "Some of these results are doubtful; see the notes after them.", "structure": {"cell": {"a": 9.07, "b": 18.786, "c": 8.428, "beta": 112.75}, "sites": [["Cd", "4a", -0.0017, 0.1322, -0.0008], ["C", "4a", 0.004, 0.016, 0.698], ["C", "4a", 0.0082, 0.4379, 0.8308], ["C", "4a", 0.1598, 0.4375, 0.7918], ["C", "4a", 0.2819, 0.4856, 0.9174], ["C", "4a", 0.2849, 0.2345, 0.2862], ["C", "4a", 0.3125, 0.1751, 0.7201], ["C", "4a", 0.3298, 0.226, 0.5908], ["C", "4a", 0.4639, 0.1717, 0.8841], ["O", "4a", 0.2794, 0.4494, 0.3948], ["O", "4a", 0.3755, 0.2878, 0.6294], ["N", "4a", 0.0501, 0.0518, 0.2111], ["N", "4a", 0.0896, 0.0517, 0.8418], ["N", "4a", 0.1693, 0.057, 0.3674], ["N", "4a", 0.1927, 0.0037, 0.9452], ["N", "4a", 0.2082, 0.2095, 0.1264], ["N", "4a", 0.2292, 0.2587, 0.0212], ["N", "4a", 0.2892, 0.1985, 0.4297], ["N", "4a", 0.3156, 0.3099, 0.1131], ["N", "4a", 0.3533, 0.2966, 0.2813], ["N", "4a", 0.388, 0.4522, 0.0589], ["H", "4a", -0.0037, 0.2753, 0.4395], ["H", "4a", 0.0641, 0.3508, 0.3596], ["H", "4a", 0.0322, 0.4162, 0.9587], ["H", "4a", 0.1335, 0.4588, 0.6631], ["H", "4a", 0.2063, 0.3835, 0.7978], ["H", "4a", 0.2142, 0.1956, 0.752], ["H", "4a", 0.2785, 0.1224, 0.6636], ["H", "4a", 0.2497, 0.1462, 0.4113], ["H", "4a", 0.3706, 0.3982, 0.0701], ["H", "4a", 0.4423, 0.138, 0.9783], ["H", "4a", 0.4151, 0.094, 0.236], ["H", "4a", 0.4618, 0.0082, 0.3244]], "relaxed_in": "r²SCAN+rVV10", "starting_structure": "a measured one from the Crystallography Open Database"}, "values": {"gap_slope_with_pressure_meV_per_GPa": -77.7, "gap_slope_with_log_volume_eV": 1.0, "least_direct_gap_slope_with_log_volume_eV": 0.87, "hydrostatic_bulk_modulus_GPa": 12.8}, "ground_state": {"method": "r²SCAN+rVV10", "program": "dft", "energy_above_hull_meV_per_atom": 193, "band_gap_eV": 4.68, "magnetic_order": "none"}, "notes_on_the_results": {"notes": ["With 2% less and more volume (steps of 0.02 in ln V), and the shape and atoms relaxed, the pressure changes by +0.28 and −0.23 GPa, which is a bulk modulus of 12.8 GPa. Each 1% of volume changes a by 0.80%, b by −0.13% and c by 0.50%, and the angles too.", "The r²SCAN+rVV10 gap changes by −20 meV when squeezed and by +20 meV when stretched, so dE/d ln V is 1.00 eV and dE/dP is −77.7 meV per GPa.", "The least direct gap changes by −17 meV when squeezed and by +17 meV when stretched, so its dE/d ln V is 0.87 eV and its dE/dP is −67.5 meV per GPa.", "A slope of under 1 eV in the volume is within the method's error, so even its sign is unsure.", "The remaining notes are on the crystal's structure and ground state.", "Its volume ends 6% smaller than in the measured structure from which it began."]}, "run_times": {"this_property": ["r²SCAN+rVV10 relaxation in a fixed cell, 9 runs (66 atoms, 60 k-points): from 54 s (4 steps) to 3.0 min (10 steps) on 16 vCPUs (AMD EPYC), summing to 18 min.", "r²SCAN+rVV10 single point with band energies, 3 runs (66 atoms, 20 k-points, bands at 33 k-points): 32 to 36 s each on 16 vCPUs (AMD EPYC), summing to 1.7 min.", "Together these used 5.3 vCPU-hours."]}}